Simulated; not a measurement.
{"formula": "Na4BiNp3S8", "space_group": "R-3m", "property": "band gap", "method": {"name": "HSE06, without phonons or spin–orbit coupling", "program": "dft", "known_error": "We have no test on such magnets, and in our tests on four magnetic dioxides of actinides HSE06 missed the measured gap by 0.3 eV on average."}, "notes": ["Whether the gap is direct is left open, since the calculated cell is nearly 4 copies of a smaller one, whose bands it folds together.", "Spin–orbit coupling, which is left out, may narrow or close this gap.", "In our tests on 266 insulators with bismuth, it took 0.45 eV off the gap in the median, and up to 1.7.", "HSE06 with spin–orbit coupling isn't set up here for magnets.", "The remaining notes are on the crystal's structure and ground state.", "A partly filled 5f shell has several states in r²SCAN, and a calculation can end in one that is up to 0.1 eV per atom above the lowest, with another gap and another ranking of the magnetic orders.", "The ground state's moments on neptunium are the spins alone, without the orbital moments that spin–orbit coupling brings. The real moments on neptunium, and their order, may be quite different, or they may vanish.", "r²SCAN puts the filled 5f levels of neptunium too high and the empty ones too low, so the real gap may be much wider than r²SCAN's.", "The ground state's two gaps alone don't show whether spin–orbit coupling has inverted the bands.", "r²SCAN can choose the wrong magnetic order, or give one to a crystal that really has none."], "caution": "Some of these results are doubtful; see the notes after them.", "values": {"band_gap_eV": 1.65, "gap_type": null, "least_direct_gap_eV": null, "band_gap_with_spin_orbit_eV": null}, "structure": {"cell": {"a": 8.183, "c": 19.946}, "sites": [["Na", "3a", 0, 0, 0], ["Na", "9e", 0.5, 0, 0], ["Bi", "3b", 0, 0, 0.5], ["Np", "9d", 0.5, 0, 0.5], ["S", "6c", 0, 0, 0.2443], ["S", "18h", 0.1659, 0.8341, 0.0882]], "relaxed_in": "r²SCAN", "starting_structure": "a calculated one from the Alexandria database"}, "ground_state": {"method": "r²SCAN", "program": "dft", "energy_above_hull_meV_per_atom": 4, "band_gap_eV": 0.85, "band_gap_with_spin_orbit_eV": 0.34, "magnetic_order": "ferromagnetic", "kind_of_order_is_decided_in_this_method": false}, "notes_on_the_results": {"notes": ["HSE06's state is the lower of two that were found with the d or f orbitals filled differently, by 16 meV per atom.", "The remaining notes are on the crystal's structure and ground state.", "The magnetic order is undecided, since the lowest states are too close to rank with confidence.", "The gap depends on the order: in r²SCAN and on the same k-points, another state, with opposed spins and no net moment, has a gap that is 0.15 eV wider."]}, "run_times": {"this_property": ["HSE06 single point with band energies, 2 runs (16 atoms, 3×3×3 k-mesh, bands at 3 k-points, spin-polarised): 5.4 to 11 min each on 16 vCPUs (Intel Xeon).", "PBEsol+U single point, 2 runs (16 atoms, 9 k-points, spin-polarised): 21 s to 2.6 min each on 4 vCPUs (Intel Xeon).", "PBEsol+U search for the lowest filling of the orbitals (16 atoms, 9 k-points, spin-polarised, light settings): 4.2 min on 4 vCPUs (Intel Xeon).", "Together these used 4.8 vCPU-hours."]}}